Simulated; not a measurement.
{"formula": "SrC2", "space_group": "C2/m", "property": "spin–orbit splittings at the band edges", "method": {"name": "r²SCAN with spin–orbit coupling", "program": "dft", "known_error": "In our tests on 11 semiconductors with no atom heavier than tellurium, r²SCAN's split-off energies were typically 5% under the measured ones (in Carrier and Wei, arXiv:cond-mat/0403409), while its gaps are usually too narrow, and its spin splittings have had only one test against measurement (Sakano et al., arXiv:1205.3005)."}, "notes": ["The bands, and so the gap, were made self-consistent with spin–orbit coupling, with no atom moved.", "The crystal has an inversion, which with time reversal keeps every level twofold, so no band's spins are split.", "Coordinates of k are in the reciprocal axes of the conventional cell.", "The remaining notes are on the crystal's structure and ground state.", "The gap in r²SCAN is typically 20 to 30% too narrow, by our tests."], "values": {"r²SCAN_gap_without_the_coupling_eV": 2.78, "r²SCAN_gap_with_the_coupling_eV": 2.77, "valence_top_at": "near k = (0.75, 0, −0.31)", "conduction_bottom_at": "zone-boundary point k = (0.5, 0.5, −0.5)", "valence_spin_splitting_meV": 0, "valence_spin_splitting_coefficient_α_eV_Å": 0, "conduction_spin_splitting_meV": 0, "conduction_spin_splitting_coefficient_α_eV_Å": 0}, "structure": {"cell": {"a": 7.624, "b": 4.094, "c": 7.809, "beta": 107.7}, "sites": [["Sr", "4i", 0.2058, 0, 0.2474], ["C", "4i", 0.0757, 0, 0.5606], ["C", "4i", 0.4567, 0, 0.0564]], "relaxed_in": "r²SCAN", "starting_structure": "a calculated one from the Alexandria database"}, "ground_state": {"method": "r²SCAN", "program": "dft", "energy_above_hull_meV_per_atom": 8, "magnetic_order": "none"}, "notes_on_the_results": {"notes": ["Without the coupling, neither edge is a threefold level that lies clear of the other bands, so no split-off energy is given."]}, "run_times": {"this_property": ["r²SCAN+SOC single point with band energies (6 atoms, 100 k-points, with a search for the band edges over many further k-points): 6 s on 16 vCPUs (Intel Xeon)."]}}